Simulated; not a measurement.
{"property": "capture of carriers at a defect's level", "host": "α-quartz SiO₂", "formula": "SiO2", "space_group": "P3_221", "defect": "Hf on a site of Si next to a vacancy of O", "symbol": "Hf_Si–v_O", "level": "(+2/+1)", "method": "Every value is calculated by DFT, and not measured, in our plane-wave PAW DFT code. Each is under its method's name: the screened hybrid HSE06; DD-r²SCAN, which is r²SCAN with a share of 1/ε∞ = 0.417 of unscreened exact exchange; the middle-range hybrid HISS; or plain r²SCAN, whose gap is too narrow. The cell has 144 sites, on r²SCAN's lattice, with one mean-value k-point and smooth cutoffs centred on 510 eV (HSE06 and HISS) and 540 eV (DD-r²SCAN and r²SCAN). Each charge's start came from a search of many sites, shapes and spins in r²SCAN and HSE06, on an earlier build. HSE06 relaxed those starts. To find two states that a downhill path joins, one charge's structure is then given the other charge and relaxed. Each method relaxed both states at those spins, and followed each along the line through the minima, with closed shells kept unpolarised. Lower electronic states were searched for at both minima's structures, and not at the other points. The points take a looser SCF tolerance than the default, which moved a test's energy by under 0.2 meV. Where the carrier leaves its orbital on the defect, the difference of the two curves is extended as a straight line. Levels have Kumagai and Oba's correction (Phys. Rev. B 89, 195205), and count from that method's own band edges. The ions beyond the cell are added, as a second vibration that a point charge displaces, to the relaxation energies, Huang–Rhys factors, light, barriers and cross-sections. Cross-sections follow Alkauskas, Yan and Van de Walle (Phys. Rev. B 90, 075202), on each method's anharmonic curves. All take HSE06's electron–phonon coupling with the bands within 26 meV of the edge, uncorrected for the cell's charge, and a point charge's Sommerfeld factor at HSE06's harmonic mean mass. That analysis is by our own code. There is no spin–orbit coupling, dispersion term, vibrational entropy or narrowing of the gap by vibrations.", "lab_check": {"result": "This kind missed most of the marks that were set before it was compared with measurements. Only its levels passed. The figures are HSE06's, mostly for Si, Ge and GaN, and no gate oxide or silicon nitride was checked.", "levels": "Passed in HSE06 and DD-r²SCAN, and missed in the other two. 55 of 57 were found, and missed by 0.13 eV on average (10% of the gap), and by up to 0.67. DD-r²SCAN's missed by 0.13, HISS's by 0.18 and r²SCAN's by 0.28. Differences within a host missed by 0.14 eV, which is 90% of their mean size, though those over 0.2 eV had the right sign in 93% of pairs. The only three in oxides (Ga₂O₃ and ZnO) were all about 0.4 eV too shallow (34 to 71% of their depth). HSE06's gaps of GaN and AlN are 8% too narrow, and the other hybrids' 5 to 16% too wide. Oxides' gaps may be further off.", "relaxation_energies": "Missed. 20 were too large by 0.17 eV on average (53% of the measured mean), as an offset and not a factor, and the other hybrids' were larger still. In GaN about 0.07 eV of that comes from how the measured ones are defined. Changes within a host were good to 28%, and those over 0.1 eV had the right sign in 96% of pairs. Ten phonon energies were 37% too low, largely as they leave out the ions beyond the cell.", "light": "Missed. All 16 energies were too low, by 0.45 eV on average (17%; DD-r²SCAN's missed by 12% and HISS's by 11%) and by up to 1.3 in ZnO, though changes over 0.2 eV within a host all had the right sign. Ten widths in GaN were within 11% on average, but their order was unreliable.", "cross_sections": "Missed badly. 30 of 44 got a value. The 16 that release under three times their relaxation energy were off by a median factor of 10, and by up to 10⁵. The other 14 were off by a median factor of about 6,000, and by up to 10¹⁰ or more, nearly all too low, as were all 7 at attractive centres.", "barriers": "Missed. The cross-sections' own had a value for only 11, which missed by 0.02 eV on average, or as much as their size. Of the 16 classical barriers on the curves, 8 were under 0.1 eV, and the rest were 0.12 to 2.3 eV. So a high barrier or a small cross-section here doesn't show that the real capture is slow."}, "known_error": "A random sample, of 69 levels of 25 defects, was repeated in HSE06 in a cell about twice as large, at one k-point. In gaps over 2 eV the levels moved by 0.3% of the gap on average, the relaxation energies by 1.5% of their mean and the barriers by 5% of theirs. In narrower gaps those were 1.3%, 7% and 27%, the last mostly in a few cases. Cross-sections typically moved under twofold, but at worst by over 10⁵ (in Ge). By the later, fuller set of those repeats, about one in nine distances between the minima, and one in seven Huang–Rhys factors, moved by 10% or more. Searching 26 crossings in all coordinates changed their barriers by about 20% of their mean, and lowered 5 by over 0.1 eV. In a small cell, VASP's HSE06 repeated 172 sums of the two relaxation energies to 0.3% of their mean in the wider gaps, and to 0.5% in the narrower. In one more it ended in another electronic state, and was 55% higher. A barrier that rests on an extended curve is rough. Searching 61 defects again, with three times the random moves, found a lower state at 7 of their 183 stable charges (4%).", "definitions": "Q is the mass-weighted distance along the straight line from the higher charge's minimum (x = 0) to the lower's (x = 1). A charge's relaxation energy is its energy at the other's structure above its own minimum. Its phonon energy is from the cell's curvature along Q about that minimum, and its Huang–Rhys factor counts the phonons in its relaxation. A barrier on the curves is the least classical energy at which the two states meet, with the carrier at its band's edge. Tunnelling or a crossing off the line can make a real activation energy far lower, and a repulsive centre's field adds to it. Marcus's is (released − λ)²/4λ, for the mean relaxation energy λ, where the two are within twofold. A capture is inverted if it releases more than the final charge's relaxation energy. Light's energies are vertical ones, between the level and that band's edge. They're given where they lie in the gap and both charges keep the carrier on the defect, and don't show that it glows. A width is at half height, for a Gaussian. It takes one vibration along the line for all those in the cell, and so is narrower than they would give wherever soft and stiff ones both take part. A cross-section is for direct capture by many phonons alone, into one final structure, and is the coefficient over √(3kT/m), with the density-of-states mass. It leaves out capture through excited or hydrogen-like states, other vibrations, Auger capture and light, so a real one can be far larger. The carrier is taken to be in its band, though many oxides trap holes by themselves. A host's atom between the sites, with an empty site beside it, has sometimes just swung aside by about 1 Å, with its bonds whole. A small v is a vacancy.", "notes_with_values_in_HSE06_unless_they_name_another_method": ["Some of these results are doubtful; see the notes after them."], "band_gap_eV": {"HSE06": 7.82, "DD-r²SCAN": 10.58, "HISS": 8.97, "r²SCAN": 6.61}, "level_above_valence_band_eV": {"HSE06": 4.62, "DD-r²SCAN": 6.21, "HISS": 5.31, "r²SCAN": 3.75}, "distance_between_the_minima_u½Å": {"HSE06": 23.66, "DD-r²SCAN": 24.18, "HISS": 24.11, "r²SCAN": 23.74}, "longest_move_of_an_atom_Å": {"HSE06": 1.69, "DD-r²SCAN": 1.72, "HISS": 1.71, "r²SCAN": 1.69}, "part_of_each_relaxation_energy_from_ions_beyond_the_cell_eV": 0.33, "states": [{"charge": 2, "net_spin_μB": 0, "structure_in_HSE06": "One Si lies between the sites, with 4 O at 1.58 to 1.84 Å. One Hf lies between the sites, with 6 O at 1.88 to 2.62 Å. A 2-fold site of O is empty, 3.02 Å from the Si and 3.12 Å from the Hf. A 4-fold site of Si is empty, 4.44 Å from the Si and 1.52 Å from the Hf. A 4-fold site of Si is empty, 1.41 Å from the Si and 4.46 Å from the Hf. Those two atoms are 5.78 Å apart.", "relaxation_energy_eV": {"HSE06": 1.38, "DD-r²SCAN": 1.49, "HISS": 1.44, "r²SCAN": 1.43}, "phonon_energy_meV": {"HSE06": 19, "DD-r²SCAN": 19, "HISS": 19, "r²SCAN": 19}, "Huang_Rhys_factor": {"HSE06": 57.0, "DD-r²SCAN": 63.0, "HISS": 60.0, "r²SCAN": 59.0}}, {"charge": 1, "net_spin_μB": 1, "structure_in_HSE06": "One Si lies between the sites, with 4 O at 1.58 to 1.83 Å. One Hf lies 0.30 Å from a 4-fold site of Si, with 3 O at 1.90 to 1.92 Å. A 2-fold site of O is empty, 3.02 Å from the Si and 1.37 Å from the Hf. A 4-fold site of Si is empty, 1.40 Å from the Si and 2.87 Å from the Hf. The two empty sites are 1.62 Å apart. Those two atoms are 4.26 Å apart.", "relaxation_is_a_rough_one_from_an_extended_curve_in": "r²SCAN", "relaxation_energy_eV": {"HSE06": 2.16, "DD-r²SCAN": 2.4, "HISS": 2.35, "r²SCAN": 2.11}, "phonon_energy_meV": {"HSE06": 19, "DD-r²SCAN": 18, "HISS": 19, "r²SCAN": 19}, "Huang_Rhys_factor": {"HSE06": 100.0, "DD-r²SCAN": 110.0, "HISS": 110.0, "r²SCAN": 98.0}}], "electron_capture": {"reaction": "Hf_Si–v_O(+2) + e⁻ → Hf_Si–v_O(+1)", "centre": "attractive", "energy_released_eV": {"HSE06": 3.21, "DD-r²SCAN": 4.37, "HISS": 3.67, "r²SCAN": 2.86}, "barrier_rests_on_an_extended_curve_in": "r²SCAN", "barrier_on_the_curves_eV": {"HSE06": "not found, as the level stops moving", "DD-r²SCAN": "not found, as the level stops moving", "HISS": "not found, as the level stops moving", "r²SCAN": "0.1 to 0.4, by where the extension begins"}, "Marcus's_barrier_eV": {"HSE06": 0.29, "DD-r²SCAN": 0.76, "HISS": 0.42, "r²SCAN": 0.17}, "emitted_light_eV": {"HSE06": 1.05, "DD-r²SCAN": 1.97, "HISS": 1.32}, "absorbed_light_that_frees_the_carrier_eV": {"HSE06": 4.59, "DD-r²SCAN": 5.86, "HISS": 5.1, "r²SCAN": 4.28}, "no_cross_section": "The curves give none."}, "hole_capture": {"reaction": "Hf_Si–v_O(+1) + h⁺ → Hf_Si–v_O(+2)", "centre": "repulsive", "energy_released_eV": {"HSE06": 4.62, "DD-r²SCAN": 6.21, "HISS": 5.31, "r²SCAN": 3.75}, "barrier_on_the_curves_eV": {"HSE06": "over 2.5", "DD-r²SCAN": "over 2.5", "HISS": "over 2.5", "r²SCAN": "over 2.5"}, "Marcus's_barrier_eV": {"HSE06": 1.15, "DD-r²SCAN": 2.34, "HISS": 1.54, "r²SCAN": 0.56}, "emitted_light_eV": {"HSE06": 3.24, "DD-r²SCAN": 4.72, "HISS": 3.87, "r²SCAN": 2.32}, "its_width_at_0_K_eV": {"HSE06": 0.48, "DD-r²SCAN": 0.48, "HISS": 0.48}, "absorbed_light_that_frees_the_carrier_eV": {"HSE06": 6.77, "DD-r²SCAN": 8.61, "HISS": 7.66}, "doubts_on_the_cross_section": "In HSE06 the capture releases over three times its relaxation energy, where one vibration gives far too little, and other routes usually take over. A point charge overstates the repulsion of so heavy or weakly screened a carrier.", "direct_multiphonon_cross_section_at_300_K_cm²": {"HSE06": "under 1e-24", "DD-r²SCAN": "under 1e-24", "HISS": "under 1e-24", "r²SCAN": "under 1e-24"}, "in_HSE06": {"coupling_eV_per_u½Å": 0.012, "coupling_taken_at": "Hf_Si–v_O(+1)", "Sommerfeld_factor_at_300_K": 4.2e-10}}, "agreement_between_methods": {"the_level_lies": {"in the gap's upper half": "HSE06, DD-r²SCAN, HISS and r²SCAN"}, "the_electron's_capture_is": {"inverted": "HSE06, DD-r²SCAN, HISS and r²SCAN"}, "the_hole's_capture_is": {"inverted": "HSE06, DD-r²SCAN, HISS and r²SCAN"}, "range_of_λ_among_the_hybrids_as_percent_of_its_mean": 9}, "atoms_in_HSE06": {"orbital_that_takes_the_carrier": "By Löwdin's projections at x = 0.5 and one k-point, which can make like atoms differ, it has 88% on Hf1 (mostly d), and 1% on the half of the atoms that is furthest from the defect.", "bonds_and_near_distances_that_change_most_Å_from_+2_to_+1": ["O10–Hf1 2.617 → 4.444", "Si1–Hf1 5.780 → 4.258", "O9–Hf1 2.462 → 3.837", "O8–Hf1 2.327 → 3.618", "O8–Si2 1.696 → 1.620", "Si3–O9 1.692 → 1.625", "Si4–O10 1.671 → 1.606"], "shortest_distances_between_a_vacancy's_neighbours_Å": ["Si–Hf 5.78 → 4.26 (3.06 in the perfect crystal)"], "columns": "atom | place at x = 0, in Å from the defect's middle | move to x = 1, in Å | moments at x = 0 and 1, in μB | Bader charges likewise", "nearest_atoms": ["Si1 | -1.52 1.71 -1.78 | 0.02 -0.09 0.03 | 0.00 0.04 | 3.32 3.32", "Hf1 | 1.07 -2.33 1.43 | -0.19 1.57 -0.58 | 0.00 0.74 | 2.72 2.13", "O1 | -1.89 0.19 -1.91 | 0.00 -0.10 0.09 | 0.00 0.01 | -1.66 -1.68", "O2 | -1.93 2.33 -0.39 | 0.05 -0.04 0.02 | 0.00 0.01 | -1.67 -1.68", "O3 | 0.01 1.94 -2.18 | 0.00 -0.13 -0.05 | 0.00 0.02 | -1.66 -1.68", "O4 | 2.37 -0.90 1.60 | 0.19 0.21 0.15 | 0.00 0.01 | -1.46 -1.50", "O5 | -2.43 2.71 -3.03 | 0.00 -0.10 0.04 | 0.00 0.00 | -1.69 -1.70", "O6 | -0.42 -1.47 2.19 | 0.09 0.06 -0.02 | 0.00 0.01 | -1.47 -1.50", "O7 | 0.81 -2.17 -0.47 | 0.13 0.12 -0.09 | 0.00 0.01 | -1.45 -1.50", "O8 | 2.52 -3.79 0.34 | 0.18 -0.05 -0.02 | 0.00 0.00 | -1.66 -1.68", "O9 | 2.60 -2.67 3.33 | 0.20 -0.10 0.17 | 0.00 0.00 | -1.66 -1.67", "O10 | -0.17 -4.63 1.62 | -0.07 -0.36 -0.02 | 0.00 0.00 | -1.67 -1.67", "Si2 | 1.83 -3.23 -1.11 | 0.05 -0.05 0.14 | 0.00 0.00 | 3.33 3.34", "Si3 | 3.38 -1.27 2.78 | 0.06 -0.13 0.11 | 0.00 0.00 | 3.33 3.34", "Si4 | -1.64 -5.03 0.93 | -0.04 -0.22 0.01 | 0.00 0.00 | 3.35 3.35"]}, "curves_in_HSE06": {"columns": "x | Q in u½Å | the cell's energy in eV above its own minimum, of Hf_Si–v_O(+2) | of Hf_Si–v_O(+1). Brackets mark a point that the curve leaves out, as one charge's electrons are changing their state there or before it, and a dash one that wasn't obtained.", "points": ["-0.31 | -7.26 | 2.600 | (3.947)", "-0.23 | -5.33 | 1.399 | 2.909", "-0.15 | -3.50 | 0.603 | 2.274", "-0.08 | -1.79 | 0.156 | 1.940", "0.00 | 0.00 | 0.000 | 1.826", "0.10 | 2.37 | 0.254 | 1.976", "0.20 | 4.73 | 0.929 | 2.338", "0.30 | 7.10 | 1.817 | 2.743", "0.40 | 9.46 | 2.627 | 3.010", "0.50 | 11.83 | 3.067 | 2.959", "0.60 | 14.20 | 2.980 | 2.506", "0.70 | 16.56 | 2.442 | 1.739", "0.80 | 18.93 | 1.728 | 0.896", "0.90 | 21.29 | 1.176 | 0.246", "1.00 | 23.66 | 1.049 | 0.000", "1.08 | 25.47 | 1.325 | 0.156", "1.15 | 27.22 | 1.906 | 0.598", "1.23 | 29.13 | 2.859 | 1.386", "1.32 | 31.23 | 4.232 | 2.570"]}, "host_crystal": {"primitive_cell_Å": ["4.9192 0.0000 0.0000", "-2.4596 4.2602 0.0000", "0.0000 0.0000 5.4160"], "supercell_matrix": [[-2, 1, 0], [-2, -3, 0], [2, 1, 2]], "nearest_image_Å": 13, "means_over_directions_in_r²SCAN": {"optical_permittivity": 2.4, "static_permittivity": 4.5, "mean_longitudinal_optical_phonon_meV": 124}, "masses_of_one_band_and_valley_in_HSE06": {"electron": {"density_of_states": 0.49, "harmonic_mean": 0.49}, "hole": {"density_of_states": 4.2, "harmonic_mean": 3.0}}}, "notes_on_the_results": {"notes_with_values_in_HSE06_unless_they_name_another_method": ["In Hf_Si–v_O(+2), Hf has left its site.", "This Hf_Si–v_O(+1) lies 0.66 eV above the lowest that was found at that charge, and so is metastable. The level between the two charges' lowest states is at 3.95 eV from the valence band's edge.", "Hf_Si–v_O(+1) is never the lowest charge (a negative U), by at least 0.71 eV: +2 and 0 are equal at 3.24 eV from the valence band's edge.", "In HSE06, DD-r²SCAN, HISS and r²SCAN the charge correction of Hf_Si–v_O(+2) is large or fits poorly, so the level is less sure.", "In HSE06, DD-r²SCAN and HISS the level stops moving along the line before it reaches the conduction band. An excited state, which an extended curve may follow, or other motions could still take it there, so this doesn't show that electrons are captured slowly.", "In HSE06 and r²SCAN the bound on the hole's barrier holds only on this straight line. Two parabolas with the mean relaxation energy would cross at under half that height, so a bent path may be far lower.", "In HSE06, DD-r²SCAN, HISS and r²SCAN a curve has a hump between the minima, so the straight line is a poor path, and its barriers, phonon energies and cross-sections may be far off.", "A level that involves a strongly relaxed state can depend on the cell. "]}, "run_times": ["HSE06 relaxation and search for lower electronic states in our DFT code (143 atoms): 18 s on one H100.", "HSE06 relaxation and search for lower electronic states in our DFT code, 3 runs (143 atoms): 22 to 29 s each on one H200.", "HSE06 in our DFT code: both charges' relaxations, the points of both curves, and the searches for lower electronic states (143 atoms): 177 s on one H200.", "HSE06 relaxation of the perfect supercell, and band edges in the primitive cell, in our DFT code (144 atoms): 15 s on one H200.", "HSE06 electron–phonon couplings with the band edges in our DFT code (143 atoms): 117 s on one H200.", "DD-r²SCAN in our DFT code: both charges' relaxations, the points of both curves, and the searches for lower electronic states (143 atoms): 237 s on one H200.", "DD-r²SCAN relaxation of the perfect supercell, and band edges in the primitive cell, in our DFT code (144 atoms): 14 s on one H200.", "HISS in our DFT code: both charges' relaxations, the points of both curves, and the searches for lower electronic states (143 atoms): 217 s on one H200.", "HISS relaxation of the perfect supercell, and band edges in the primitive cell, in our DFT code (144 atoms): 24 s on one H200.", "r²SCAN in our DFT code: both charges' relaxations, the points of both curves, and the searches for lower electronic states (143 atoms): 573 s on 32 vCPUs (AMD EPYC).", "r²SCAN relaxation of the perfect supercell, and band edges in the primitive cell, in our DFT code (144 atoms): 10 s on 32 vCPUs (AMD EPYC)."]}